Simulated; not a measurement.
{"series": "surface segregation, as the face changes (dopant: Al; its sublattice: cation sites; crystal: GaAs; cover: none)", "what_changes": "the face", "about": "These values are gathered from the members' own records, and the series may have further members that aren't given here. A pair of members is compared in the methods that have both. The methods disagree on it if two put it in opposite orders, each by more than any stated margin, and it's otherwise too close to tell if one is within that margin. Signs are counted likewise. A percentage is null where the mean size is within the margin. Agreement between methods doesn't show that they're right.", "quantities": [{"quantity": "the segregation energy from a deep layer to the lowest site in the outermost layer of the atoms that it replaces, with any cover left in place, in eV", "methods_and_checks": ["Plane-wave PAW DFT on slabs in the DFT code, with no zero-point terms. The structures were relaxed with r²SCAN+rVV10, and any other method is a single point on those. This sort of step missed our check against measurements. Against 6 measured segregation enthalpies on Si(001) and Ge(001), r²SCAN+rVV10 was off by 0.29 eV on average (53% of their mean size), and too low in 4. On the same structures the error was 0.30 eV (53%) in HSE06-D3(BJ), 0.26 eV (47%) in rev-vdW-DF2, 0.28 eV (51%) in RPBE. Of 9 differences over 0.3 eV between those cases, r²SCAN+rVV10 had the right sign in 8, and was off by 0.39 eV (72%) on average. The references are all one laboratory's, from growth that may not have reached equilibrium, and no compound was checked. RPBE has no dispersion term, so can put a state that dispersion binds, as it does a large adsorbed molecule, far too high. The methods' agreement is therefore also counted without it. "], "members": [{"member": "(001)-c(4×4)α", "r²SCAN+rVV10": 0.2, "HSE06-D3(BJ)": 0.18, "rev-vdW-DF2": 0.22, "RPBE": 0.23}, {"member": "(001)-c(4×4)β", "r²SCAN+rVV10": 0.02, "HSE06-D3(BJ)": 0.02, "rev-vdW-DF2": 0.05, "RPBE": 0.06, "ωB97M-V": 0.01}, {"member": "(001)-β2(2×4)", "r²SCAN+rVV10": 0.03, "HSE06-D3(BJ)": 0.01, "rev-vdW-DF2": 0.06, "RPBE": 0.04, "ωB97M-V": 0.02}, {"member": "(110)", "r²SCAN+rVV10": 0.2, "HSE06-D3(BJ)": 0.22, "rev-vdW-DF2": 0.23, "RPBE": 0.25, "ωB97M-V": 0.22}, {"member": "(111)A-2×2", "r²SCAN+rVV10": 0.25, "HSE06-D3(BJ)": 0.25, "rev-vdW-DF2": 0.28, "RPBE": 0.3, "ωB97M-V": 0.25}, {"member": "(111)B-2×2", "r²SCAN+rVV10": 0.0, "HSE06-D3(BJ)": 0.0, "rev-vdW-DF2": 0.02, "RPBE": 0.02, "ωB97M-V": 0.0}], "agreement": {"margin": 0.03, "all methods but RPBE": {"on_each_member's_sign": {"agree": 3, "disagree": 0, "too_close_to_tell": 3}, "on_each_pair's_order": {"agree": 10, "disagree": 0, "too_close_to_tell": 5}}, "all methods": {"on_each_member's_sign": {"agree": 3, "disagree": 0, "too_close_to_tell": 3}, "on_each_pair's_order": {"agree": 10, "disagree": 0, "too_close_to_tell": 5}}, "HSE06-D3(BJ) against r²SCAN+rVV10": {"on_each_member's_sign": {"agree": 3, "disagree": 0, "too_close_to_tell": 3}, "on_each_pair's_order": {"agree": 10, "disagree": 0, "too_close_to_tell": 5}, "mean_difference": -0.00333, "mean_absolute_difference_as_percent_of_the_mean_size": 8.6, "mean_absolute_difference_in_changes_between_members_as_percent_of_their_mean_size": 13.3}, "rev-vdW-DF2 against r²SCAN+rVV10": {"on_each_member's_sign": {"agree": 3, "disagree": 0, "too_close_to_tell": 3}, "on_each_pair's_order": {"agree": 11, "disagree": 0, "too_close_to_tell": 4}, "mean_difference": 0.0267, "mean_absolute_difference_as_percent_of_the_mean_size": 22.9, "mean_absolute_difference_in_changes_between_members_as_percent_of_their_mean_size": 4.1}, "ωB97M-V against r²SCAN+rVV10": {"on_each_member's_sign": {"agree": 2, "disagree": 0, "too_close_to_tell": 3}, "on_each_pair's_order": {"agree": 6, "disagree": 0, "too_close_to_tell": 4}, "mean_difference": 0.0, "mean_absolute_difference_as_percent_of_the_mean_size": 8.0, "mean_absolute_difference_in_changes_between_members_as_percent_of_their_mean_size": 10.3}, "RPBE against r²SCAN+rVV10": {"on_each_member's_sign": {"agree": 3, "disagree": 0, "too_close_to_tell": 3}, "on_each_pair's_order": {"agree": 11, "disagree": 0, "too_close_to_tell": 4}, "mean_difference": 0.0333, "mean_absolute_difference_as_percent_of_the_mean_size": 28.6, "mean_absolute_difference_in_changes_between_members_as_percent_of_their_mean_size": 15.3}}}, {"quantity": "the segregation energy from a deep layer to the lowest site in the second outermost layer of the atoms that it replaces, with any cover left in place, in eV", "methods_and_checks": ["Plane-wave PAW DFT on slabs in the DFT code, with no zero-point terms. The structures were relaxed with r²SCAN+rVV10, and any other method is a single point on those. This sort of step missed our check against measurements. Against 6 measured segregation enthalpies on Si(001) and Ge(001), r²SCAN+rVV10 was off by 0.29 eV on average (53% of their mean size), and too low in 4. On the same structures the error was 0.30 eV (53%) in HSE06-D3(BJ), 0.26 eV (47%) in rev-vdW-DF2, 0.28 eV (51%) in RPBE. Of 9 differences over 0.3 eV between those cases, r²SCAN+rVV10 had the right sign in 8, and was off by 0.39 eV (72%) on average. The references are all one laboratory's, from growth that may not have reached equilibrium, and no compound was checked. RPBE has no dispersion term, so can put a state that dispersion binds, as it does a large adsorbed molecule, far too high. The methods' agreement is therefore also counted without it. "], "members": [{"member": "(001)-c(4×4)α", "r²SCAN+rVV10": 0.01, "HSE06-D3(BJ)": 0.01, "rev-vdW-DF2": 0.03, "RPBE": 0.04}, {"member": "(001)-c(4×4)β", "r²SCAN+rVV10": -0.01, "HSE06-D3(BJ)": -0.01, "rev-vdW-DF2": 0.0, "RPBE": 0.0, "ωB97M-V": -0.01}, {"member": "(001)-β2(2×4)", "r²SCAN+rVV10": 0.01, "HSE06-D3(BJ)": 0.0, "rev-vdW-DF2": 0.0, "RPBE": -0.02, "ωB97M-V": 0.01}, {"member": "(110)", "r²SCAN+rVV10": -0.03, "HSE06-D3(BJ)": -0.04, "rev-vdW-DF2": -0.01, "RPBE": -0.02, "ωB97M-V": -0.03}, {"member": "(111)A-2×2", "r²SCAN+rVV10": -0.01, "HSE06-D3(BJ)": -0.02, "rev-vdW-DF2": 0.0, "RPBE": -0.01, "ωB97M-V": -0.02}, {"member": "(111)B-2×2", "r²SCAN+rVV10": -0.01, "HSE06-D3(BJ)": -0.01, "rev-vdW-DF2": 0.0, "RPBE": 0.0, "ωB97M-V": -0.01}], "agreement": {"margin": 0.03, "all methods but RPBE": {"on_each_member's_sign": {"agree": 0, "disagree": 0, "too_close_to_tell": 6}, "on_each_pair's_order": {"agree": 1, "disagree": 0, "too_close_to_tell": 14}}, "all methods": {"on_each_member's_sign": {"agree": 0, "disagree": 0, "too_close_to_tell": 6}, "on_each_pair's_order": {"agree": 1, "disagree": 0, "too_close_to_tell": 14}}, "HSE06-D3(BJ) against r²SCAN+rVV10": {"on_each_member's_sign": {"agree": 0, "disagree": 0, "too_close_to_tell": 6}, "on_each_pair's_order": {"agree": 2, "disagree": 0, "too_close_to_tell": 13}, "mean_difference": -0.005, "mean_absolute_difference_as_percent_of_the_mean_size": null, "mean_absolute_difference_in_changes_between_members_as_percent_of_their_mean_size": null}, "rev-vdW-DF2 against r²SCAN+rVV10": {"on_each_member's_sign": {"agree": 0, "disagree": 0, "too_close_to_tell": 6}, "on_each_pair's_order": {"agree": 1, "disagree": 0, "too_close_to_tell": 14}, "mean_difference": 0.01, "mean_absolute_difference_as_percent_of_the_mean_size": null, "mean_absolute_difference_in_changes_between_members_as_percent_of_their_mean_size": null}, "ωB97M-V against r²SCAN+rVV10": {"on_each_member's_sign": {"agree": 0, "disagree": 0, "too_close_to_tell": 5}, "on_each_pair's_order": {"agree": 1, "disagree": 0, "too_close_to_tell": 9}, "mean_difference": -0.002, "mean_absolute_difference_as_percent_of_the_mean_size": null, "mean_absolute_difference_in_changes_between_members_as_percent_of_their_mean_size": null}, "RPBE against r²SCAN+rVV10": {"on_each_member's_sign": {"agree": 0, "disagree": 0, "too_close_to_tell": 6}, "on_each_pair's_order": {"agree": 1, "disagree": 0, "too_close_to_tell": 14}, "mean_difference": 0.005, "mean_absolute_difference_as_percent_of_the_mean_size": null, "mean_absolute_difference_in_changes_between_members_as_percent_of_their_mean_size": null}}}]}